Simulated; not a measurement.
{"formula": "Cs3MnCl7", "space_group": "P4/mbm", "property": "orbital make-up of the electronic states", "method": {"name": "r²SCAN+U+rVV10 (U = 1.7 eV on Mn), with Löwdin's projections of the states", "program": "our DFT code", "known_error": "In our tests on eleven compounds of Cr to Ni, VASP's U, which acts on other orbitals than our DFT code's, gave the d states 1 to 9 points more of the valence edge, in one made the lowest empty state another band's, and moved the d states' centre up by up to 0.4 eV and the anion's p down by up to 0.6 in the five where those were compared, while another choice of orbitals often changes a share by 10 to 60% of itself."}, "notes": ["Our DFT code projects the states on free atoms' orbitals, made orthogonal by Löwdin's method, and our own script averages over energy, so counts and shares are approximate.", "A shell's centre is the mean energy of the middle 80% of its filled states, over all its element's atoms, and its marks are the means around their 10% and 90% points. Its count includes its share of the bonds, so a formally empty shell has one too.", "Energies are from the valence-band top, and states are counted down to −12 eV, or −17 for Cs 5p and Cl 3p. A shell may have gaps between its marks, so its centre is a mean and needn't be a level. Weight in a distant band can pull a mark far out, and the centre too.", "The U lowers the filled states of the shell that it acts on and raises the empty ones, so these figures depend on its size.", "The shares of the highest filled and the lowest empty state are means over any states that are degenerate with them. Those within 0.3 eV can differ, since a flatter band nearby can outweigh that state.", "The rest of the states lies in shells that aren't named, such as most elements' outer s, or in no orbital, as between the atoms. Most metals' empty p shells aren't projected on, so their neighbours' counts and shares take in part of that weight.", "The empty d shell of Cs isn't projected on, so the other atoms' shares take in part of that weight.", "These states are calculated without spin–orbit coupling, which would split Cs 5p.", "The remaining notes are on the crystal's structure and ground state.", "In our tests on five chlorides and bromides, the gap in r²SCAN with a U was up to 1.5 eV too narrow.", "r²SCAN+U+rVV10 can choose the wrong magnetic order, or give one to a crystal that really has none."], "caution": "The crystal's structure or ground state is in some doubt; see the notes after the results.", "structure": {"cell": {"a": 9.756, "c": 7.131}, "sites": [["Cs", "2a", 0, 0, 0], ["Cs", "4h", 0.1792, 0.6792, 0.5], ["Mn", "2d", 0, 0.5, 0], ["Cl", "2b", 0, 0, 0.5], ["Cl", "4g", 0.1655, 0.6655, 0], ["Cl", "8k", 0.3829, 0.8829, 0.2272]], "relaxed_in": "r²SCAN+U+rVV10 (U = 1.7 eV on Mn)", "starting_structure": "a calculated one from the Alexandria database"}, "values": {"filled_shells": {"Cs 5p": {"electrons_per_atom": 6.0, "centre_eV": -6.22, "lower_mark_eV": -6.4, "upper_mark_eV": -5.7}, "Mn 3d": {"electrons_per_atom": 5.0, "centre_eV": -4.2, "lower_mark_eV": -4.8, "upper_mark_eV": -2.1}, "Cl 3p": {"electrons_per_atom": 5.5, "centre_eV": -1.62, "lower_mark_eV": -3.7, "upper_mark_eV": -0.2}}, "shares_within_0.3_eV_of_the_valence_band_top_percent": {"Cl 3p": 96, "the rest": 4}, "shares_within_0.3_eV_of_the_conduction_band_bottom_percent": {"Cl 3p": 61, "Mn 3d": 35, "the rest": 3}, "shares_of_the_highest_filled_state_percent": {"Cl 3p": 97, "the rest": 3}, "shares_of_the_lowest_empty_state_percent": {"Cl 3p": 58, "Mn 3d": 37, "the rest": 5}, "other_spins_edge_below_the_valence_band_top_eV": 0.01, "other_spins_edge_above_the_conduction_band_bottom_eV": 1.69, "top_and_bottom_have_opposite_spins": false}, "ground_state": {"method": "r²SCAN+U+rVV10", "program": "our DFT code", "energy_above_hull_meV_per_atom": 30, "magnetic_order": "ferromagnetic", "kind_of_order_is_decided_in_this_method": false}, "notes_on_the_results": {"notes": ["The highest energy at which Cs 5p holds most of the states is −5.95 eV, and the next band begins 1.00 eV above that.", "The remaining notes are on the crystal's structure and ground state.", "The magnetic order is undecided, since the lowest states are too close to rank with confidence.", "The gap depends on the order: in r²SCAN+U+rVV10 and on the same k-points, another state, with opposed spins and no net moment, has a gap that is 0.08 eV wider."]}, "run_times": {"this_property": ["Our DFT code, r²SCAN+U+rVV10 single point with density of states (22 atoms, 36 k-points, 288-point k-mesh for the density of states, spin-polarised): 2.2 min on 16 vCPUs (Intel Xeon)."]}}